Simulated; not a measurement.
{"formula": "Ca3Al4Si6", "space_group": "P-3m1", "property": "relaxed structure and formation energy", "method": {"name": "r²SCAN", "program": "dft", "known_error": "On alloys and other crystals with few anions or none in our tests, it missed measured formation enthalpies by 0.05 eV per atom and volumes by 1.5% on average. Its competing phases and elements may have used any of our builds. Put on one zero, their energies agreed within 0.13 meV per atom in nine of ten, but about one magnetic run in fifty ended in another state."}, "notes": ["A learned potential took the relaxation's first steps, and DFT finished it. No distortion of lower symmetry was looked for, except any that an order of spins or orbitals brings, so the crystal may be unstable against one.", "The hull is built from a list of measured and predicted phases of these elements, in the same method. Most of those were relaxed by a learned potential and then loosely by DFT, which in a few left the potential's cell as it was.", "The states at the Fermi level are averaged over about 0.1 eV.", "A label such as Ca1 counts that element's sites, in the structure's order.", "The formation energy is relative to fcc Ca, fcc Al and diamond Si.", "Our list of phases has no other structure of this formula, so none was compared."], "structure": {"cell": {"a": 4.091, "c": 18.873}, "sites": [["Ca", "1a", 0, 0, 0], ["Ca", "2c", 0, 0, 0.3772], ["Al", "2d", "1/3", "2/3", 0.141], ["Al", "2d", "1/3", "2/3", 0.7625], ["Si", "2d", "1/3", "2/3", 0.2779], ["Si", "2d", "1/3", "2/3", 0.5184], ["Si", "2d", "1/3", "2/3", 0.8995]], "relaxed_in": "r²SCAN", "before_relaxation": {"source": "a calculated one, made by putting other elements into a structure from the Materials Project or the Crystallography Open Database and relaxing it with the learned potential PET-OMat", "space_group": "P-3m1", "cell": {"a": 4.151, "c": 18.391}, "sites": [["Ca", "1a", 0, 0, 0], ["Ca", "2c", 0, 0, 0.3813], ["Al", "2d", "1/3", "2/3", 0.1405], ["Al", "2d", "1/3", "2/3", 0.7588], ["Si", "2d", "1/3", "2/3", 0.2799], ["Si", "2d", "1/3", "2/3", 0.512], ["Si", "2d", "1/3", "2/3", 0.899]]}}, "values": {"formation_energy_eV_per_atom": -0.356, "energy_above_hull_meV_per_atom": 17, "cohesive_energy_eV_per_atom": 4.1, "band_gap_eV": 0.0, "states_at_fermi_level_per_eV_per_atom": 0.12, "unenhanced_sommerfeld_coefficient_mJ_per_K2_per_mol_of_atoms": 0.28, "density_g_per_cm3": 2.41, "volume_Å3_per_atom": 21.04, "magnetic_order": "none", "dimensions_of_bonding": 3, "is_polar": false, "nearest_neighbours_Å": {"Si–Si": 2.46, "Al–Si": 2.48, "Ca–Si": 3.02}, "neighbours": {"Ca1 and Ca2": "6 Si at 3.02 to 3.08 Å [octahedron, angles 83 to 96°; more Si from 3.56 Å]", "Al1 and Al2": "4 Si at 2.48 to 2.58 Å and 3 Al at 2.98 Å", "Si1 and Si3": "4 Al at 2.48 to 2.58 Å and 3 Ca at 3.02 to 3.03 Å", "Si2": "3 Si at 2.46 Å and 3 Ca at 3.08 Å [3 more Ca at 3.56 Å]"}, "shortest_distances_of_other_pairs_Å": {"Ca–Al": 3.54}, "lowest_mixture_of_other_formulas": [{"formula": "CaAl2Si2", "space_group": "P-3m1", "share_of_atoms": 0.769, "formation_energy_eV_per_atom": -0.356, "structure_is_from": "the Materials Project"}, {"formula": "CaSi2", "space_group": "R-3m", "share_of_atoms": 0.231, "formation_energy_eV_per_atom": -0.431, "structure_is_from": "the Materials Project"}], "energy_above_that_mixture_meV_per_atom": 17}, "notes_on_the_results": {"notes": ["No moments survive from a start with parallel spins.", "Its electrons could fill whole bands, but these overlap the next by at least 0.93 eV."]}, "run_times": {"relaxation_and_ground_state": ["The learned potential PET-MAD, first guess at the structure, which DFT may not use (13 atoms): 17 s on 4 vCPUs (AMD EPYC).", "r²SCAN single point, 3 runs (13 atoms): from 9 s (36 k-points, spin-polarised) to 14 s (144 k-points, spin-polarised, light settings) on 4 vCPUs (AMD EPYC), summing to 35 s.", "r²SCAN single point (13 atoms, 441 k-points): 6 s on 16 vCPUs (AMD EPYC).", "r²SCAN relaxation (13 atoms, 162 k-points, 5 steps): 8 s on 16 vCPUs (AMD EPYC).", "r²SCAN single point with band energies (13 atoms, 225 k-points, bands at 115 k-points): 9 s on 16 vCPUs (AMD EPYC).", "Together these used 9.6 vCPU-minutes."]}}